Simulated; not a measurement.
{"formula": "Ba3Te2O9", "space_group": "R-3c", "property": "phonon spectrum", "method": {"name": "harmonic phonons by finite displacements in r²SCAN", "program": "The DFT code for the forces and phonopy 4.13 for the interpolation, with our own scripts for the force constants and sums", "known_error": "In our tests of r²SCAN on insulators without moments, the highest optical frequency at Γ, without any longitudinal shift, was typically 1.3% from the measured one (91 crystals) and the entropy at 298 K 1.2% (62), with nine in ten within about 6 and 4%, but one soft polar mode was 30% too low."}, "notes": ["The force constants are from frozen waves at 4 distinct wavevectors, on a superlattice that is at least 15 Å across.", "The LO–TO splitting is from Born charges and ε∞ found by perturbation theory with r²SCAN.", "The optical frequencies at Γ are without the shift of the longitudinal modes.", "The sums over the modes are given whether or not the crystal survives to each temperature, and leave out anharmonicity and thermal expansion.", "An instability between the calculated wavevectors could be missed, as could a weak one to a uniform strain.", "The Debye temperature is that of a Debye spectrum with the same mean frequency, and can lie far from the usual one, which rests on the sound waves.", "The dispersion's lines are in the reciprocal axes of the conventional cell, and run from Γ up to the wave that doubles the primitive cell. A point with * is interpolated, which is least sure for the lowest branches, and can make a real mode imaginary. At ζ = 0 the longitudinal modes have their shift for that direction.", "Wavevectors q are in the reciprocal axes of the conventional cell.", "The values leave out spin–orbit coupling.", "The remaining notes are on the crystal's structure and ground state.", "The gap in r²SCAN is typically 20 to 30% too narrow, by our tests."], "values": {"has_imaginary_modes": false, "highest_frequency_cm-1": 755, "optical_frequencies_at_gamma_cm-1": [45, 48, 48, 68, 70, 70, 86, 87, 87, 89, 91, 95, 95, 100, 110, 110, 114, 121, 121, 125, 125, 125, 140, 140, 148, 148, 155, 207, 207, 214, 221, 221, 226, 226, 236, 242, 242, 250, 264, 271, 287, 297, 297, 308, 312, 312, 330, 330, 343, 343, 361, 401, 416, 436, 436, 447, 447, 473, 473, 477, 477, 503, 512, 521, 521, 523, 523, 621, 626, 694, 694, 700, 700, 703, 706, 717, 717, 727, 727, 730, 736], "highest_longitudinal_frequency_at_gamma_cm-1": 755, "frequencies_at_zone_boundary_cm-1": {"q = (0, 1/2, 1)": [18, 42, 51, 55, 58, 59, 69, 70, 73, 75, 78, 87, 90, 91, 94, 95, 99, 106, 112, 123, 130, 130, 133, 135, 137, 138, 142, 146, 148, 150, 198, 203, 208, 219, 221, 223, 226, 230, 239, 241, 254, 266, 276, 290, 293, 300, 310, 312, 331, 337, 337, 338, 344, 370, 407, 420, 436, 436, 450, 460, 461, 463, 470, 481, 511, 512, 526, 527, 530, 562, 621, 624, 694, 700, 700, 702, 707, 713, 718, 720, 724, 732, 734, 753], "q = (1/2, 0, 1/2)": [41, 41, 46, 46, 52, 52, 72, 72, 78, 78, 82, 82, 89, 89, 98, 98, 100, 100, 110, 110, 124, 124, 132, 132, 138, 138, 145, 145, 156, 156, 211, 211, 216, 216, 219, 219, 231, 231, 235, 235, 258, 258, 281, 281, 306, 306, 308, 308, 334, 334, 337, 337, 353, 353, 413, 413, 439, 439, 450, 450, 469, 469, 479, 479, 512, 512, 524, 524, 540, 540, 623, 623, 696, 696, 702, 702, 707, 707, 718, 718, 732, 732, 743, 743], "q = (0, 0, 3/2)": [48, 48, 54, 54, 54, 54, 77, 77, 77, 77, 82, 82, 92, 92, 93, 93, 93, 93, 127, 127, 127, 127, 135, 135, 135, 135, 138, 138, 150, 150, 199, 199, 211, 211, 211, 211, 234, 234, 234, 234, 260, 260, 289, 289, 308, 308, 308, 308, 333, 333, 341, 341, 341, 341, 422, 422, 444, 444, 444, 444, 467, 467, 467, 467, 526, 526, 526, 526, 537, 537, 624, 624, 697, 697, 697, 697, 710, 710, 731, 731, 731, 731, 732, 732]}, "dispersion_cm-1": {"(ζ, 0, 0)": {"ζ = 0": [0, 0, 0, 45, 48, 48, 68, 70, 71, 86, 87, 87, 89, 91, 95, 95, 100, 110, 110, 114, 121, 125, 125, 125, 140, 140, 148, 148, 155, 180, 207, 207, 214, 221, 221, 226, 226, 236, 242, 250, 253, 264, 271, 287, 297, 297, 308, 312, 312, 330, 332, 343, 352, 361, 401, 416, 436, 447, 447, 465, 473, 477, 477, 477, 503, 512, 521, 523, 523, 540, 621, 626, 694, 694, 700, 703, 706, 717, 717, 723, 727, 730, 736, 755], "ζ = 3/4*": [18, 40, 48, 50, 56, 63, 66, 70, 80, 82, 83, 84, 86, 91, 95, 98, 99, 105, 117, 121, 124, 126, 130, 135, 136, 137, 139, 144, 145, 157, 200, 205, 207, 217, 221, 223, 227, 228, 240, 241, 254, 266, 279, 290, 293, 298, 310, 316, 326, 333, 337, 341, 345, 368, 411, 422, 440, 440, 441, 458, 462, 463, 473, 478, 514, 519, 523, 527, 529, 560, 622, 624, 696, 697, 697, 702, 708, 716, 717, 721, 726, 733, 737, 745], "ζ = 3/2": [18, 42, 51, 55, 58, 59, 69, 70, 73, 75, 78, 87, 90, 91, 94, 95, 99, 106, 112, 123, 130, 130, 133, 135, 137, 138, 142, 146, 148, 150, 198, 203, 208, 219, 221, 223, 226, 230, 239, 241, 254, 266, 276, 290, 293, 300, 310, 312, 331, 337, 337, 338, 344, 370, 407, 420, 436, 436, 450, 460, 461, 463, 470, 481, 511, 512, 526, 527, 530, 562, 621, 624, 694, 700, 700, 702, 707, 713, 718, 720, 724, 732, 734, 753]}, "(ζ, ζ, 0)": {"ζ = 0": [0, 0, 0, 45, 48, 48, 68, 70, 71, 86, 87, 87, 89, 91, 95, 95, 100, 110, 110, 114, 121, 125, 125, 125, 140, 140, 148, 148, 155, 180, 207, 207, 214, 221, 221, 226, 226, 236, 242, 250, 253, 264, 271, 287, 297, 297, 308, 312, 312, 330, 332, 343, 352, 361, 401, 416, 436, 447, 447, 465, 473, 477, 477, 477, 503, 512, 521, 523, 523, 540, 621, 626, 694, 694, 700, 703, 706, 717, 717, 723, 727, 730, 736, 755], "ζ = 1/3*": [14, 38, 51, 52, 57, 59, 63, 73, 73, 77, 84, 88, 90, 93, 94, 99, 100, 104, 107, 114, 124, 127, 128, 132, 136, 139, 141, 150, 153, 165, 202, 204, 208, 220, 222, 225, 226, 228, 241, 243, 253, 266, 279, 285, 294, 300, 309, 312, 329, 333, 338, 339, 346, 367, 406, 420, 436, 438, 447, 462, 463, 468, 471, 480, 511, 512, 524, 528, 532, 550, 622, 623, 696, 696, 702, 704, 708, 708, 713, 724, 724, 733, 738, 752], "ζ = 1/2": [18, 42, 51, 55, 58, 59, 69, 70, 73, 75, 78, 87, 90, 91, 94, 95, 99, 106, 112, 123, 130, 130, 133, 135, 137, 138, 142, 146, 148, 150, 198, 203, 208, 219, 221, 223, 226, 230, 239, 241, 254, 266, 276, 290, 293, 300, 310, 312, 331, 337, 337, 338, 344, 370, 407, 420, 436, 436, 450, 460, 461, 463, 470, 481, 511, 512, 526, 527, 530, 562, 621, 624, 694, 700, 700, 702, 707, 713, 718, 720, 724, 732, 734, 753]}, "(0, 0, ζ)": {"ζ = 0": [0, 0, 0, 48, 48, 66, 68, 70, 70, 86, 87, 87, 89, 91, 95, 95, 110, 110, 114, 120, 121, 121, 125, 125, 125, 140, 140, 148, 148, 155, 207, 207, 214, 221, 221, 226, 226, 236, 242, 242, 250, 264, 271, 287, 297, 297, 312, 312, 330, 330, 343, 343, 361, 388, 401, 416, 436, 436, 447, 447, 473, 473, 477, 477, 512, 521, 521, 523, 523, 590, 621, 626, 694, 694, 700, 700, 706, 717, 717, 725, 727, 727, 730, 736], "ζ = 3/4*": [27, 27, 35, 53, 55, 55, 67, 67, 75, 85, 86, 86, 90, 93, 93, 101, 105, 105, 123, 123, 124, 125, 129, 129, 137, 137, 140, 141, 141, 145, 209, 209, 211, 218, 221, 221, 230, 230, 236, 236, 256, 263, 274, 292, 297, 297, 318, 318, 318, 332, 332, 344, 344, 381, 413, 419, 436, 436, 450, 450, 464, 464, 478, 478, 511, 519, 519, 528, 528, 576, 623, 626, 695, 695, 699, 699, 707, 718, 718, 718, 733, 734, 734, 734], "ζ = 3/2": [48, 48, 54, 54, 54, 54, 77, 77, 77, 77, 82, 82, 92, 92, 93, 93, 93, 93, 127, 127, 127, 127, 135, 135, 135, 135, 138, 138, 150, 150, 199, 199, 211, 211, 211, 211, 234, 234, 234, 234, 260, 260, 289, 289, 308, 308, 308, 308, 333, 333, 341, 341, 341, 341, 422, 422, 444, 444, 444, 444, 467, 467, 467, 467, 526, 526, 526, 526, 537, 537, 624, 624, 697, 697, 697, 697, 710, 710, 731, 731, 731, 731, 732, 732]}}, "density_of_states": {"bin_width_cm-1": 40, "percent_of_modes": [2, 10, 12, 12, 1, 11, 4, 6, 6, 1, 4, 8, 2, 5, 0, 2, 0, 9, 5]}, "mean_frequency_cm-1": 321, "mean_frequency_by_element_cm-1": {"Ba": 91, "Te": 245, "O": 415}, "debye_temperature_of_the_mean_frequency_K": 616, "widest_gap_cm-1": 68, "branch_groups": [{"branches": 30, "range_cm-1": [0, 180], "kinetic_energy_percent": {"Ba": 59, "Te": 21, "O": 20}}, {"branches": 24, "range_cm-1": [195, 388], "kinetic_energy_percent": {"O": 86, "Te": 14}}, {"branches": 2, "range_cm-1": [401, 424], "kinetic_energy_percent": {"O": 86, "Te": 14}}, {"branches": 8, "range_cm-1": [435, 481], "kinetic_energy_percent": {"O": 93}}, {"branches": 6, "range_cm-1": [503, 590], "kinetic_energy_percent": {"O": 93}}, {"branches": 2, "range_cm-1": [621, 626], "kinetic_energy_percent": {"O": 99}}, {"branches": 12, "range_cm-1": [694, 755], "kinetic_energy_percent": {"O": 90}}], "zero_point_energy_meV_per_atom": 59.8, "vibrational_free_energy_meV_per_atom": {"50 K": 59, "100 K": 56, "200 K": 43, "298 K": 21, "600 K": -82, "1000 K": -274}, "vibrational_entropy_J_per_K_mol_atoms": {"50 K": 3.1, "100 K": 8.3, "200 K": 17.4, "298 K": 24.6, "600 K": 39.9, "1000 K": 52.1}, "isochoric_heat_capacity_J_per_K_mol_atoms": {"50 K": 5.2, "100 K": 10.1, "200 K": 16.3, "298 K": 19.7, "600 K": 23.3, "1000 K": 24.3}, "isochoric_specific_heat_at_298_K_J_per_g_K": 0.34, "mean_on_site_force_constant_N_per_m": {"Ba": 82, "Te": 749, "O": 200}, "rms_displacement_along_one_axis_at_298_K_Å": {"Ba": 0.114, "Te": 0.095, "O": 0.115}, "rms_displacement_along_one_axis_at_0_K_Å": {"Ba": 0.041, "Te": 0.033, "O": 0.061}, "rms_displacement_by_axis_at_298_K_Å": {"Ba": {"c": 0.141, "perpendicular to c": 0.097}, "Te": {"c": 0.128, "perpendicular to c": 0.074}, "O": {"c": 0.139, "perpendicular to c": 0.101}}}, "structure": {"cell": {"a": 10.184, "c": 14.294}, "sites": [["Ba", "18e", 0.3389, 0, 0.25], ["Te", "12c", 0, 0, 0.1489], ["O", "18e", 0.8571, 0, 0.25], ["O", "36f", 0.0024, 0.1664, 0.4072]], "relaxed_in": "r²SCAN", "starting_structure": "a calculated one from the Alexandria database"}, "ground_state": {"method": "r²SCAN", "program": "dft", "energy_above_hull_meV_per_atom": 7, "magnetic_order": "none"}, "notes_on_the_results": {"notes": ["The zone's boundary is listed only where a wave doubles the cell. The softest mode there has 49% of its kinetic energy on Te, 26% on Ba and 26% on O, and moves the atoms mostly along c.", "The remaining notes are on the crystal's structure and ground state.", "The crystal lies 7 meV per atom above another structure of this formula, a measured one (COD 1524605) in space group P6_3/mmc."]}, "run_times": {"this_property": ["r²SCAN single point (28 atoms, 4×4×4 k-mesh): 13 s on 4 vCPUs (AMD EPYC).", "r²SCAN single point, 68 runs: from 11 s (28 atoms, 4×4×4 k-mesh) to 2.1 min (56 atoms, 32 k-points) on 16 vCPUs, summing to 43 min.", "r²SCAN DFPT permittivity and Born charges with their ground state (28 atoms, 3×3×3 k-mesh, further k-points of its own for the field's response): 35 s on 16 vCPUs (Intel Xeon).", "phonopy, phonon spectrum and thermal properties from given force constants (28 atoms): 4 s on 4 vCPUs (AMD EPYC).", "phonopy, phonon density of states from given force constants (28 atoms): 2 s on 4 vCPUs (AMD EPYC).", "phonopy, phonon dispersion from given force constants (28 atoms): 2 s on 4 vCPUs (AMD EPYC).", "Together these used 12 vCPU-hours."]}}